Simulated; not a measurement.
{"formula": "Zr3Au4Zn2", "space_group": "C2/m", "property": "electric field gradients and quadrupole couplings", "method": {"name": "r²SCAN", "program": "dft", "known_error": "These runs use the DFT code's usual PAW data, as the ground state did."}, "notes": ["The gradients are for atoms at rest. Vzz is the tensor's principal value of largest size. A coupling is the size of eQVzz/h, for the isotope's tabulated quadrupole moment Q (Stone, IAEA, INDC(NDS)-0833, 2021). A site's number counts its element's sites in the structure's order.", "Spin–orbit coupling is left out, which can move the gradients at and beside Au. In our tests it moved some heavy elements' by next to nothing, and Bi's in Bi₂Se₃ by over half.", "The gradients are those of the magnetic state, whose order, uneven filling of the orbitals or slight distortion can give a site a gradient or an asymmetry that the structure's symmetry forbids. Where it makes a site's atoms differ, the largest is given. An NQR line leaves out the hyperfine field of that order, which would split it."], "caution": "Some of these results are doubtful; see the notes after them.", "values": {"sites": {"Zr1": {"Vzz_1e21_V_per_m2": 1.36, "asymmetry": 0.68, "isotope": "91Zr", "quadrupole_coupling_size_MHz": 5.78, "highest_NQR_line_MHz": 1.61}, "Zr2": {"Vzz_1e21_V_per_m2": 1.32, "asymmetry": 0.17, "isotope": "91Zr", "quadrupole_coupling_size_MHz": 5.63, "highest_NQR_line_MHz": 1.68}, "Au1": {"Vzz_1e21_V_per_m2": 29.9, "asymmetry": 0.03, "Vzz_axis": "towards a neighbouring Zn", "isotope": "197Au", "quadrupole_coupling_size_MHz": 396, "highest_NQR_line_MHz": 198}, "Au2": {"Vzz_1e21_V_per_m2": 30.0, "asymmetry": 0.01, "Vzz_axis": "towards a neighbouring Zn", "isotope": "197Au", "quadrupole_coupling_size_MHz": 397, "highest_NQR_line_MHz": 198}, "Zn": {"Vzz_1e21_V_per_m2": 6.82, "asymmetry": 0.07, "isotope": "67Zn", "quadrupole_coupling_size_MHz": 20.1, "highest_NQR_line_MHz": 6.03}}}, "structure": {"cell": {"a": 9.898, "b": 4.615, "c": 8.489, "beta": 124.25}, "sites": [["Zr", "2a", 0, 0, 0], ["Zr", "4i", 0.3354, 0, 0.3315], ["Au", "4i", 0.0639, 0, 0.3899], ["Au", "4i", 0.2874, 0, 0.9425], ["Zn", "4i", 0.3875, 0, 0.7176]], "relaxed_in": "r²SCAN", "starting_structure": "a calculated one from the Alexandria database"}, "ground_state": {"method": "r²SCAN", "program": "dft", "energy_above_hull_meV_per_atom": 0, "magnetic_order": "ferrimagnetic", "kind_of_order_is_decided_in_this_method": false}, "notes_on_the_results": {"notes": ["By Löwdin's projections in the DFT code, Au1's d orbitals hold 9.61 electrons, and dxy + dx²−y² − (dxz + dyz)/2 − dz² is −0.05, with z along the axis of Vzz; Au2's d orbitals hold 9.60 electrons, and dxy + dx²−y² − (dxz + dyz)/2 − dz² is −0.05, with z along the axis of Vzz. These counts move charge from anions to cations, so they compare only between sites with like neighbours, and to about 0.03 electron. A positive imbalance makes Vzz more positive, but uneven p orbitals, which aren't counted, often outweigh it.", "The gradient at Au1 and Au2 is less sure than the known error says. Those of linear gold(I) were 11 to 38% too small, and those of square-planar gold(III) up to 1.9 mm/s off, most of all where the measured one is near zero.", "At Zr1, Zr2 and Zn, a coarser mesh of k-points may change the gradient by up to a quarter, or by 0.04 × 10²¹ V/m² where it is small.", "The remaining notes are on the crystal's structure and ground state.", "The magnetic order is undecided, since the lowest states are too close to rank with confidence. DFT often gives a metal weak moments that the real one lacks, so this one's may not be real."]}, "run_times": {"this_property": ["r²SCAN single point with electric field gradients (9 atoms, 2,592 k-points, spin-polarised): 5.6 min on 16 vCPUs (Intel Xeon).", "r²SCAN single point with electric field gradients on a coarser k-mesh as a check (9 atoms, 1,372 k-points, spin-polarised): 1.9 min on 16 vCPUs (Intel Xeon).", "r²SCAN single point (9 atoms, 576 k-points, spin-polarised): 52 s on 16 vCPUs (AMD EPYC).", "Together these used 2.2 vCPU-hours."]}}